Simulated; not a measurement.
{"formula": "Li3TbSc2Se6", "space_group": "C2/m", "property": "refractive index and optical absorption", "method": {"name": "r²SCAN by independent particles, moved to HSE06's gap, without excitons, local fields, phonons or spin–orbit coupling", "program": "our DFT code", "known_error": "We have no test with 4f electrons held in the core, and in our tests on 54 other crystals with direct gaps over 1.2 eV, it missed the refractive index measured below the gap by 3% on average."}, "notes": ["The 4f electrons of Tb are held in the core, so every transition from or to them is missing, and the real crystal can absorb light below these onsets.", "The onsets share the error of HSE06's gap. In our tests on six semiconductors with 4f electrons in the core, HSE06's gap was narrower than the measured one, mostly an edge of absorption, by 0.35 eV on average and by up to 0.6.", "Coordinates of k are in the reciprocal axes of the conventional cell.", "The remaining notes are on the crystal's structure and ground state.", "Tb is calculated as trivalent, with its 4f electrons held in the core, so their moment and levels are left out. Its PAW file is pslibrary's, regenerated with an added f projector that was set by agreement with VASP.", "The gap in r²SCAN is typically 20 to 30% too narrow, by our tests."], "structure": {"cell": {"a": 6.813, "b": 11.805, "c": 6.82, "beta": 109.45}, "sites": [["Li", "2a", 0, 0, 0], ["Li", "4g", 0, 0.3326, 0], ["Tb", "2d", 0, 0.5, 0.5], ["Sc", "4h", 0, 0.1668, 0.5], ["Se", "4i", 0.2353, 0, 0.7459], ["Se", "8j", 0.2453, 0.1733, 0.2559]], "relaxed_in": "r²SCAN", "starting_structure": "a calculated one from the Alexandria database"}, "values": {"refractive_index_at_long_wavelengths": 2.57, "electronic_permittivity": 6.59, "refractive_index_at_589_nm": 2.8, "refractive_index_at_589_nm_by_polarisation": {"perpendicular to the ab plane": 2.64, "along b": 2.87, "along a": 2.87}, "birefringence_at_long_wavelengths": 0.154, "birefringence_at_589_nm": 0.237, "abbe_number": null, "onset_of_direct_absorption_at_1_per_μm_eV": 3.03, "onset_above_band_gap_eV": 0.88, "onset_of_direct_absorption_at_10_per_μm_eV": 3.15, "direct_absorption_at_589_nm_per_μm": 0, "efficiency_of_an_ideal_solar_cell_0.5_μm_thick_by_direct_absorption_percent": 3.1}, "ground_state": {"method": "r²SCAN", "program": "our DFT code", "energy_above_hull_meV_per_atom": 7, "magnetic_order_without_4f_moments": "none"}, "notes_on_the_results": {"notes": ["Every transition is moved up by 0.55 eV, which makes the least direct gap 2.74 eV, as in HSE06. The band gap in HSE06 is 2.15 eV, and without phonons nothing is absorbed between the two.", "The transition across r²SCAN's least direct gap, at a point near k = (0, 0.76, 0), is forbidden or nearly so: its Kane energy 2|p|²/m is under 0.01 eV. The first transition at that point whose mean Kane energy is 1 eV or more lies 2.13 eV higher.", "The polarisations' onsets lie close together: their spread, from where one reaches 1 per μm to where all do, is 0.03 eV.", "Up to 10 eV, the mean ε₂, smoothed by 0.1 eV, has peaks of 12 at 3.6 eV, 9.4 at 5.4 eV and 7.7 at 7.8 eV.", "The mean index rises by 0.2328 from 656 to 486 nm, for an Abbe number of 7.7, which doesn't count, since the crystal absorbs at or near those wavelengths.", "Sunlight (AM1.5G) offers 11.5 mA/cm² above the band gap of 2.15 eV, of which a film 500 nm thick on a mirror, with no reflection at its front, absorbs 1.9 by direct transitions. With only the radiative loss of a perfect absorber with that gap, a film's efficiency would be 3.1%. With so indirect a gap a real film also absorbs with a phonon's help, as silicon does, and could be far more efficient."]}, "run_times": {"this_property": ["Our DFT code, HSE06 single point with band energies (12 atoms, 36 k-points, bands at 4 k-points): 2.1 min on 16 vCPUs (Intel Xeon).", "Our DFT code, r²SCAN single point with independent-particle optics (12 atoms, 4×4×4 k-mesh, 134 bands, k·p interpolation between the k-points): 1.9 min on 4 vCPUs (Intel Xeon).", "Our DFT code, r²SCAN single point with independent-particle optics (12 atoms, 4×4×4 k-mesh, 1 k-point for the optics, 36 empty bands): 35 s on 4 vCPUs (Intel Xeon).", "Together these used 43 vCPU-minutes."]}}